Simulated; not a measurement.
{"formula": "In2CrVO6", "space_group": "R3", "property": "piezoelectric response", "method": {"name": "r²SCAN+U (U = 1 eV on Cr and 1 eV on V), from the Berry phases and stresses of strained cells, the Born charges and the vibrations at Γ, at 0 K, with those charges from Berry phases, and with the electronic permittivity in HSE06, in its magnetic order", "program": "dft", "known_error": "In our tests of r²SCAN on three crystals like wurtzite, d₃₃ was 2 to 20% from the measured one, and a soft crystal's coefficients, or those whose electrons' and atoms' parts largely cancel, can be much further off; none of those tests was on a magnet."}, "notes": ["Perturbation theory here doesn't take r²SCAN with spin, so the electronic permittivity, on which k² and g rest in part, is HSE06's. In our tests HSE06's electronic permittivity was 5% below the measured one in MnO, and 7 to 25% below PBEsol+U's in four oxides.", "The coefficients are the independent ones of one domain, in Voigt's notation, with x along a and y in the plane of a and b. e is for a held strain, and d for a free crystal. Both change sign in the inverted crystal.", "The remaining notes are on the crystal's structure and ground state.", "In our tests on oxides, the gap in r²SCAN with a U missed measured ones by 0.5 eV on average, and was about as often too wide as too narrow.", "r²SCAN+U can choose the wrong magnetic order, or give one to a crystal that really has none."], "caution": "The crystal's structure or ground state is in some doubt; see the notes after the results.", "values": {"largest_longitudinal_e_C_per_m2": 1.52, "largest_longitudinal_d_pC_per_N": 10.6, "largest_shear_d_pC_per_N": 20.6, "size_of_hydrostatic_d_pC_per_N": 4.5, "largest_longitudinal_g_mV_m_per_N": 73.6, "largest_thickness_coupling_k2_percent": 6.4, "largest_shear_thickness_coupling_k2_percent": 13.8, "largest_clamped_film_e31f_C_per_m2": 1.66, "largest_harvesting_figure_GPa": 21.6, "e_C_per_m2": {"e11": -0.49, "e14": 0.3, "e15": -0.67, "e22": -0.5, "e31": 0.14, "e33": 1.52}, "d_pC_per_N": {"d11": -5.3, "d14": 5.6, "d15": -15.1, "d22": -4.6, "d31": -1.9, "d33": 8.2}, "elastic_constants_GPa": {"C11": 329, "C12": 182, "C13": 132, "C33": 245, "C44": 63.6, "C14": 16.1, "C15": -13.0}}, "structure": {"cell": {"a": 5.28, "c": 13.884}, "sites": [["In", "3a", 0, 0, 0], ["In", "3a", 0, 0, 0.499], ["Cr", "3a", 0, 0, 0.7122], ["V", "3a", 0, 0, 0.2145], ["O", "9b", 0.0534, 0.7042, 0.7842], ["O", "9b", 0.0547, 0.3533, 0.2852]], "relaxed_in": "r²SCAN+U (U = 1 eV on Cr and 1 eV on V)", "starting_structure": "a calculated one from the Alexandria database"}, "ground_state": {"method": "r²SCAN+U", "program": "dft", "energy_above_hull_meV_per_atom": 46, "magnetic_order": "ferromagnetic", "kind_of_order_is_decided_in_this_method": false}, "notes_on_the_results": {"notes": ["The longitudinal e is largest in size along c, at +1.52 C/m². Of that, 0.00 comes from the electrons with the atoms held, and +1.52 from the atoms' shifts, to which the vibration at 193 cm⁻¹ (45% In, 25% O, 16% Cr and 14% V, by kinetic energy) gives +1.37.", "A plate's most nearly longitudinal thickness vibration has a coupling k² of up to 6.4%, with the plate's normal along c. Along it, the static permittivity with the cell held is 15.7, and the stiffness against stretching is 245 GPa. A shear thickness vibration's k² is up to 13.8%, with the normal along (x, y, z) = (0.26, 0.97, −0.03). Its motion is along (x, y, z) = (−0.57, 0.17, 0.80), with an e of 0.96 C/m² in size and a stiffness at zero field of 47.3 GPa. The static permittivity along that normal is 13.7.", "In a film that its substrate holds in the plane, the transverse coefficient e₃₁,f, which is the charge on its faces for a stretch in the plane, is up to 1.66 C/m² in size, with the film's normal along (x, y, z) = (0.00, 0.91, 0.41). With that normal, e₃₁,f is +1.66 C/m² for a stretch along (x, y, z) = (−0.59, −0.33, 0.74), against +0.69 for one across that. Of the +1.66, +0.26 comes from the electrons with the atoms held, and +1.40 from the atoms' shifts. The harvesting figure e₃₁,f²/ε is up to 21.6 GPa, with the normal along (x, y, z) = (0.00, 0.91, 0.41), where the film's relative permittivity is 14.4.", "In size, the largest longitudinal d is 10.6 pC/N, along (x, y, z) = (−0.66, −0.66, 0.36). The largest voltage coefficient g of a plate with electrodes on its faces, which is d over the free crystal's permittivity, both along its normal, is 73.6 mV m/N, along (x, y, z) = (−0.66, −0.66, 0.35). The largest shear coefficient of any cut is 20.6 pC/N in size, with the field along (x, y, z) = (0.22, 0.97, −0.04), and the shear in a plane that contains the field. The hydrostatic coefficient, which is the polarisation that an equal pressure on all sides gives, is 4.5 pC/N in size. For a field along the polar axis, in whichever sense gives the larger result, the least of the three principal strain coefficients is −1.8 pC/N.", "A comparison in PBEsol, with a U of 2.8 eV on Cr and 2.4 eV on V, on the crystal relaxed again, gave no result. Under a small strain the magnetic atoms' orbitals changed their filling, so the response couldn't be followed. That relaxation, and any run in PBEsol with phonons or Berry phases, count in this record's times, but not in its values.", "The remaining notes are on the crystal's structure and ground state.", "The magnetic order is undecided, since the lowest states are too close to rank with confidence.", "The gap depends on the order: in r²SCAN+U and on the same k-points, another state, with opposed spins and no net moment, has a gap that is 0.05 eV wider."]}, "run_times": {"this_property": ["r²SCAN+U finite-difference Γ-point phonons with their ground state (10 atoms, 5×5×5 k-mesh, spin-polarised): 3.2 min on 16 vCPUs (Intel Xeon).", "r²SCAN+U single point with Berry-phase polarisation, 2 runs (10 atoms, spin-polarised): 42 s (6×6×6 k-mesh) and 46 s (7×7×7 k-mesh) on 4 vCPUs (Intel Xeon).", "r²SCAN+U single point with Berry-phase polarisation, 24 runs (10 atoms, spin-polarised): from 15 s to 57 s (both of those: 6×6×6 k-mesh) on 16 vCPUs, summing to 13 min.", "HSE06 single point (10 atoms, 50 k-points, spin-polarised): 72 s on 16 vCPUs (Intel Xeon).", "HSE06 DFPT permittivity and Born charges with their ground state (10 atoms, 50 k-points, further k-points of its own for the field's response, spin-polarised): 4.9 min on 16 vCPUs (Intel Xeon).", "PBEsol+U single point, 5 runs (10 atoms, spin-polarised): from 7 s (4×4×4 k-mesh, light settings) to 26 s (7×7×7 k-mesh) on 4 vCPUs (AMD EPYC), summing to 66 s.", "PBEsol+U search for the lowest filling of the orbitals, 2 runs (10 atoms, 3×3×3 k-mesh, spin-polarised, light settings): 5 to 26 s each on 4 vCPUs (AMD EPYC).", "PBEsol+U relaxation (10 atoms, 98 k-points, spin-polarised, 5 steps): 19 s on 4 vCPUs (AMD EPYC).", "PBEsol+U single point with band energies (10 atoms, 7×7×7 k-mesh, bands at 92 k-points, spin-polarised): 23 s on 16 vCPUs (AMD EPYC).", "PBEsol+U single point with band energies, 2 runs (10 atoms, 7×7×7 k-mesh, spin-polarised): 24 s (bands at 15 k-points) and 32 s (bands at 33 k-points) on 4 vCPUs (AMD EPYC).", "PBEsol+U DFPT Γ-point phonons, permittivity and Born charges with their ground state (10 atoms, 6×6×6 k-mesh, further k-points of its own for the field's response, spin-polarised): 2.1 min on 16 vCPUs (Intel Xeon).", "PBEsol+U single point with Berry-phase polarisation (10 atoms, 7×7×7 k-mesh, spin-polarised): 27 s on 4 vCPUs (Intel Xeon).", "PBEsol+U single point with Berry-phase polarisation, 4 runs (10 atoms, 7×7×7 k-mesh, spin-polarised): 26 to 68 s each on 16 vCPUs (Intel Xeon), summing to 2.6 min.", "Together these used 7.8 vCPU-hours."]}}